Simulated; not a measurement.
{"series": "Cu(CH3N(CH3)CH2C(CH3)O)*, on the clean faces of conductors", "what_changes": "the face", "about": "These values are gathered from the members' own records, and the series may have further members that aren't given here. A pair of members is compared in the methods that have both. The methods disagree on it if two put it in opposite orders, each by more than any stated margin, and it's otherwise too close to tell if one is within that margin. Signs are counted likewise. A percentage is null where the mean size is within the margin. Agreement between methods doesn't show that they're right.", "quantities": [{"quantity": "the energy of Cu(solid) + 5 CH4(g) + H2O(g) + NH3(g) → Cu(CH3N(CH3)CH2C(CH3)O)* + 7 H2(g), in eV", "methods_and_checks": ["Plane-wave PAW DFT. rev-vdW-DF2 made the structures and vibrations, from starts that learned potentials proposed, and r²SCAN+rVV10, optB88-vdW and RPBE are single points on those structures. optB88-vdW is close kin to rev-vdW-DF2, so their agreement shows little, and RPBE has no dispersion, so it binds large fragments too weakly. A star marks what is adsorbed. Each fragment is alone in its cell on a clean face, where a film that grows is crowded and rough. Energies are electronic, with no zero-point energy unless they say so. Against 9 binding energies of H, O and small molecules on Ru, Rh and Ir, derived from measurements, the mean absolute error was 0.33 eV (29% of the mean size) in rev-vdW-DF2, 0.49 (43%) in r²SCAN+rVV10, 0.33 (29%) in optB88-vdW and 0.29 (25%) in RPBE. In rev-vdW-DF2, all of them were too strong. RPBE's error is mostly that of NH₃ and two alkanes, which it binds too weakly or not at all. In rev-vdW-DF2, 7 differences between them of over 0.2 eV (0.61 on average) were 25% off, and 100% had the right sign. So rev-vdW-DF2 missed our pass mark (0.2 eV and 25%, with differences under 50% off and 85% right in sign). Trends between faces are barely tested. No measured case had a halogen, a precursor or a large ligand, or was on Mo or a compound. In all 26 whole reactions that were checked against tabulated enthalpies (of metal halides, carbonyls and RuO₄), all four methods put the way from the gaseous precursor to the film too far uphill, by a mean 1.6 to 1.9 eV a molecule (47% to 57% of the mean size). Their spread doesn't show this error, and how it's shared among the steps is unknown."], "members": [{"member": "Cu(111)", "rev-vdW-DF2": 4.73, "r²SCAN+rVV10": 5.23, "optB88-vdW": 4.49, "RPBE": 6.64}, {"member": "η₂-CuAl(001)", "rev-vdW-DF2": 3.29, "r²SCAN+rVV10": 3.93, "optB88-vdW": 3.03, "RPBE": 5.55}, {"member": "θ-CuAl₂(001)", "rev-vdW-DF2": 3.24, "r²SCAN+rVV10": 3.72, "optB88-vdW": 3.04, "RPBE": 5.51}, {"member": "θ-CuAl₂(101)", "rev-vdW-DF2": 3.6, "r²SCAN+rVV10": 4.06, "optB88-vdW": 3.41, "RPBE": 6.0}], "agreement": {"margin": 0.05, "all methods but RPBE": {"on_each_member's_sign": {"agree": 4, "disagree": 0}, "on_each_pair's_order": {"agree": 5, "disagree": 0, "too_close_to_tell": 1}}, "all methods": {"on_each_member's_sign": {"agree": 4, "disagree": 0}, "on_each_pair's_order": {"agree": 5, "disagree": 0, "too_close_to_tell": 1}}, "r²SCAN+rVV10 against rev-vdW-DF2": {"on_each_member's_sign": {"agree": 4, "disagree": 0}, "on_each_pair's_order": {"agree": 5, "disagree": 0, "too_close_to_tell": 1}, "mean_difference": 0.52, "mean_absolute_difference_as_percent_of_the_mean_size": 14.0, "mean_absolute_difference_in_changes_between_members_as_percent_of_their_mean_size": 11.7}, "optB88-vdW against rev-vdW-DF2": {"on_each_member's_sign": {"agree": 4, "disagree": 0}, "on_each_pair's_order": {"agree": 5, "disagree": 0, "too_close_to_tell": 1}, "mean_difference": -0.223, "mean_absolute_difference_as_percent_of_the_mean_size": 6.0, "mean_absolute_difference_in_changes_between_members_as_percent_of_their_mean_size": 5.2}, "RPBE against rev-vdW-DF2": {"on_each_member's_sign": {"agree": 4, "disagree": 0}, "on_each_pair's_order": {"agree": 5, "disagree": 0, "too_close_to_tell": 1}, "mean_difference": 2.21, "mean_absolute_difference_as_percent_of_the_mean_size": 59.5, "mean_absolute_difference_in_changes_between_members_as_percent_of_their_mean_size": 31.0}}}]}